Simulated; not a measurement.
{"formula": "C4H9N3O6", "space_group": "P1", "property": "electric field gradients and quadrupole couplings", "method": {"name": "r²SCAN+rVV10", "program": "dft", "known_error": "In our tests on 74 crystals, 83 quadrupole couplings of various elements lay typically 10% from the measured ones, and within 25% four times in five, though small ones can be far off."}, "notes": ["The gradients are for atoms at rest. Vzz is the tensor's principal value of largest size. A coupling is the size of eQVzz/h, for the isotope's tabulated quadrupole moment Q (Stone, IAEA, INDC(NDS)-0833, 2021). A site's number counts its element's sites in the structure's order.", "Our tests had no ²H, and no ¹⁴N in a molecule. Where water or a CH₃, NH₃ or NH₄ group turns, a measured coupling is an average, and can be far smaller.", "The remaining notes are on the crystal's structure and ground state.", "In a crystal of molecules, the gap in r²SCAN+rVV10 was typically 35 to 45% narrower than by G₀W₀ in our tests."], "caution": "Some of these results are doubtful; see the notes after them.", "values": {"sites": {"C1": {"Vzz_1e21_V_per_m2": 3.82, "asymmetry": 0.34}, "C2": {"Vzz_1e21_V_per_m2": 3.2, "asymmetry": 0.44}, "C3": {"Vzz_1e21_V_per_m2": -1.22, "asymmetry": 0.93}, "C4": {"Vzz_1e21_V_per_m2": 3.68, "asymmetry": 0.73}, "C5": {"Vzz_1e21_V_per_m2": 3.84, "asymmetry": 0.37}, "C6": {"Vzz_1e21_V_per_m2": 3.36, "asymmetry": 0.41}, "C7": {"Vzz_1e21_V_per_m2": 1.26, "asymmetry": 0.93}, "C8": {"Vzz_1e21_V_per_m2": 3.88, "asymmetry": 0.54}, "H1": {"Vzz_1e21_V_per_m2": 2.6, "asymmetry": 0.06, "isotope": "2H", "quadrupole_coupling_size_MHz": 0.18, "highest_NQR_line_MHz": 0.137}, "H2": {"Vzz_1e21_V_per_m2": 2.69, "asymmetry": 0.07, "isotope": "2H", "quadrupole_coupling_size_MHz": 0.186, "highest_NQR_line_MHz": 0.143}, "H3": {"Vzz_1e21_V_per_m2": 2.67, "asymmetry": 0.05, "isotope": "2H", "quadrupole_coupling_size_MHz": 0.184, "highest_NQR_line_MHz": 0.14}, "H4": {"Vzz_1e21_V_per_m2": 3.14, "asymmetry": 0.18, "isotope": "2H", "quadrupole_coupling_size_MHz": 0.217, "highest_NQR_line_MHz": 0.172}, "H5": {"Vzz_1e21_V_per_m2": 2.38, "asymmetry": 0.03, "isotope": "2H", "quadrupole_coupling_size_MHz": 0.165, "highest_NQR_line_MHz": 0.125}, "H6": {"Vzz_1e21_V_per_m2": 2.44, "asymmetry": 0.06, "isotope": "2H", "quadrupole_coupling_size_MHz": 0.169, "highest_NQR_line_MHz": 0.129}, "H7": {"Vzz_1e21_V_per_m2": 2.81, "asymmetry": 0.03, "isotope": "2H", "quadrupole_coupling_size_MHz": 0.195, "highest_NQR_line_MHz": 0.147}, "H8": {"Vzz_1e21_V_per_m2": 2.56, "asymmetry": 0.05, "isotope": "2H", "quadrupole_coupling_size_MHz": 0.177, "highest_NQR_line_MHz": 0.135}, "H9": {"Vzz_1e21_V_per_m2": 2.56, "asymmetry": 0.06, "isotope": "2H", "quadrupole_coupling_size_MHz": 0.177, "highest_NQR_line_MHz": 0.135}, "H10": {"Vzz_1e21_V_per_m2": 3.25, "asymmetry": 0.18, "isotope": "2H", "quadrupole_coupling_size_MHz": 0.225, "highest_NQR_line_MHz": 0.179}, "H11": {"Vzz_1e21_V_per_m2": 1.74, "asymmetry": 0.18, "isotope": "2H", "quadrupole_coupling_size_MHz": 0.12, "highest_NQR_line_MHz": 0.096}, "H12": {"Vzz_1e21_V_per_m2": 3.12, "asymmetry": 0.17, "isotope": "2H", "quadrupole_coupling_size_MHz": 0.216, "highest_NQR_line_MHz": 0.171}, "H13": {"Vzz_1e21_V_per_m2": 3.43, "asymmetry": 0.17, "isotope": "2H", "quadrupole_coupling_size_MHz": 0.237, "highest_NQR_line_MHz": 0.188}, "H14": {"Vzz_1e21_V_per_m2": 2.68, "asymmetry": 0.06, "isotope": "2H", "quadrupole_coupling_size_MHz": 0.185, "highest_NQR_line_MHz": 0.142}, "H15": {"Vzz_1e21_V_per_m2": 2.49, "asymmetry": 0.07, "isotope": "2H", "quadrupole_coupling_size_MHz": 0.172, "highest_NQR_line_MHz": 0.132}, "H16": {"Vzz_1e21_V_per_m2": 1.07, "asymmetry": 0.27, "isotope": "2H", "quadrupole_coupling_size_MHz": 0.074, "highest_NQR_line_MHz": 0.061}, "H17": {"Vzz_1e21_V_per_m2": 2.69, "asymmetry": 0.03, "isotope": "2H", "quadrupole_coupling_size_MHz": 0.186, "highest_NQR_line_MHz": 0.141}, "H18": {"Vzz_1e21_V_per_m2": 2.63, "asymmetry": 0.05, "isotope": "2H", "quadrupole_coupling_size_MHz": 0.182, "highest_NQR_line_MHz": 0.139}, "O1": {"Vzz_1e21_V_per_m2": 21.8, "asymmetry": 0.67, "isotope": "17O", "quadrupole_coupling_size_MHz": 13.5, "highest_NQR_line_MHz": 3.77}, "O2": {"Vzz_1e21_V_per_m2": 21.7, "asymmetry": 0.73, "isotope": "17O", "quadrupole_coupling_size_MHz": 13.4, "highest_NQR_line_MHz": 3.71}, "O3": {"Vzz_1e21_V_per_m2": -14.0, "asymmetry": 0.16, "isotope": "17O", "quadrupole_coupling_size_MHz": 8.64, "highest_NQR_line_MHz": 2.58}, "O4": {"Vzz_1e21_V_per_m2": 11.8, "asymmetry": 0.03, "isotope": "17O", "quadrupole_coupling_size_MHz": 7.33, "highest_NQR_line_MHz": 2.2}, "O5": {"Vzz_1e21_V_per_m2": -11.9, "asymmetry": 0.79, "isotope": "17O", "quadrupole_coupling_size_MHz": 7.36, "highest_NQR_line_MHz": 2.01}, "O6": {"Vzz_1e21_V_per_m2": 11.6, "asymmetry": 0.18, "isotope": "17O", "quadrupole_coupling_size_MHz": 7.18, "highest_NQR_line_MHz": 2.14}, "O7": {"Vzz_1e21_V_per_m2": 21.5, "asymmetry": 0.83, "isotope": "17O", "quadrupole_coupling_size_MHz": 13.3, "highest_NQR_line_MHz": 3.62}, "O8": {"Vzz_1e21_V_per_m2": 21.0, "asymmetry": 0.97, "isotope": "17O", "quadrupole_coupling_size_MHz": 13.0, "highest_NQR_line_MHz": 3.45}, "O9": {"Vzz_1e21_V_per_m2": 21.3, "asymmetry": 0.91, "isotope": "17O", "quadrupole_coupling_size_MHz": 13.2, "highest_NQR_line_MHz": 3.53}, "O10": {"Vzz_1e21_V_per_m2": 21.3, "asymmetry": 0.75, "isotope": "17O", "quadrupole_coupling_size_MHz": 13.2, "highest_NQR_line_MHz": 3.64}, "O11": {"Vzz_1e21_V_per_m2": -11.0, "asymmetry": 0.97, "isotope": "17O", "quadrupole_coupling_size_MHz": 6.82, "highest_NQR_line_MHz": 1.81}, "O12": {"Vzz_1e21_V_per_m2": -13.3, "asymmetry": 0.37, "isotope": "17O", "quadrupole_coupling_size_MHz": 8.22, "highest_NQR_line_MHz": 2.4}, "N1": {"Vzz_1e21_V_per_m2": 2.96, "asymmetry": 0.07, "Vzz_axis": "towards a neighbouring C", "isotope": "14N", "quadrupole_coupling_size_MHz": 1.46, "highest_NQR_line_MHz": 1.12}, "N2": {"Vzz_1e21_V_per_m2": -5.56, "asymmetry": 0.38, "Vzz_axis": "at 88° to the line to its nearest atom, an H", "isotope": "14N", "quadrupole_coupling_size_MHz": 2.75, "highest_NQR_line_MHz": 2.32}, "N3": {"Vzz_1e21_V_per_m2": 2.83, "asymmetry": 0.21, "Vzz_axis": "towards a neighbouring C", "isotope": "14N", "quadrupole_coupling_size_MHz": 1.4, "highest_NQR_line_MHz": 1.12}, "N4": {"Vzz_1e21_V_per_m2": -5.58, "asymmetry": 0.36, "Vzz_axis": "at 89° to the line to its nearest atom, an H", "isotope": "14N", "quadrupole_coupling_size_MHz": 2.76, "highest_NQR_line_MHz": 2.31}, "N5": {"Vzz_1e21_V_per_m2": 0.29, "asymmetry": 0.56, "Vzz_axis": "towards a neighbouring O", "isotope": "14N", "quadrupole_coupling_size_MHz": 0.142, "highest_NQR_line_MHz": 0.127}, "N6": {"Vzz_1e21_V_per_m2": 0.23, "asymmetry": 0.5, "Vzz_axis": "at 87° to its shortest bond (to O)", "isotope": "14N", "quadrupole_coupling_size_MHz": 0.112, "highest_NQR_line_MHz": 0.098}}}, "structure": {"cell": {"a": 5.327, "b": 8.003, "c": 10.055, "alpha": 98.39, "beta": 103.53, "gamma": 103.52}, "sites": [["C", "1a", 0, 0, 0], ["C", "1a", 0.0212, 0.7098, 0.0608], ["C", "1a", 0.1048, 0.9089, 0.113], ["C", "1a", 0.144, 0.6588, 0.9445], ["C", "1a", 0.5153, 0.5232, 0.6789], ["C", "1a", 0.5347, 0.2332, 0.5625], ["C", "1a", 0.6226, 0.4316, 0.5717], ["C", "1a", 0.6853, 0.1789, 0.6893], ["H", "1a", -0.0103, 0.4928, 0.1549], ["H", "1a", 0.0568, 0.6817, 0.2665], ["H", "1a", 0.0131, 0.9377, 0.1972], ["H", "1a", 0.1119, 0.1954, 0.9014], ["H", "1a", 0.1453, 0.222, 0.4587], ["H", "1a", 0.1676, 0.0344, 0.512], ["H", "1a", 0.1826, 0.2111, 0.6276], ["H", "1a", 0.302, 0.6322, 0.2071], ["H", "1a", 0.3228, 0.9594, 0.155], ["H", "1a", 0.3717, 0.1689, 0.0338], ["H", "1a", 0.3675, 0.5184, 0.8883], ["H", "1a", 0.3389, 0.7143, 0.7216], ["H", "1a", 0.4396, 0.7072, 0.567], ["H", "1a", 0.5545, 0.4619, 0.4692], ["H", "1a", 0.5809, 0.1659, 0.4721], ["H", "1a", 0.6473, 0.0262, 0.8262], ["H", "1a", 0.8422, 0.4767, 0.6065], ["H", "1a", 0.8031, 0.6634, 0.018], ["O", "1a", 0.0254, 0.8144, 0.426], ["O", "1a", 0.0711, 0.3413, 0.3279], ["O", "1a", 0.1095, 0.7213, 0.8404], ["O", "1a", 0.2857, 0.5477, 0.9696], ["O", "1a", 0.5102, 0.4623, 0.7865], ["O", "1a", 0.5358, 0.0691, 0.7407], ["O", "1a", 0.6452, 0.6551, 0.2851], ["O", "1a", 0.6523, 0.8503, 0.4623], ["O", "1a", 0.7326, 0.1094, 0.2819], ["O", "1a", 0.7466, 0.2868, 0.1373], ["O", "1a", 0.7551, 0.9494, 0.9351], ["O", "1a", 0.9317, 0.2353, 0.7304], ["N", "1a", 0.0988, 0.6238, 0.1786], ["N", "1a", 0.1739, 0.1347, 0.9802], ["N", "1a", 0.2394, 0.1708, 0.5398], ["N", "1a", 0.4204, 0.6563, 0.6517], ["N", "1a", 0.7704, 0.7742, 0.3918], ["N", "1a", 0.8478, 0.2447, 0.2487]], "relaxed_in": "r²SCAN+rVV10", "starting_structure": "a measured one from the Crystallography Open Database"}, "ground_state": {"method": "r²SCAN+rVV10", "program": "dft", "energy_above_hull_meV_per_atom": 282, "magnetic_order": "none"}, "notes_on_the_results": {"notes": ["By Löwdin's projections, N1's p orbital along the axis of Vzz holds 1.25 electrons, and the two across it 1.42 each on average; N2's p orbital along the axis of Vzz holds 1.59 electrons, and the two across it 1.30 each on average; N4's p orbital along the axis of Vzz holds 1.59 electrons, and the two across it 1.30 each on average. These counts move charge from anions to cations, so they compare only between sites with like neighbours, and to about 0.03 electron. In our tests such counts followed large changes of a gradient, but not always those of about 10%.", "Where the asymmetry is near 1, Vzz's sign and axis say little.", "The remaining notes are on the crystal's structure and ground state.", "Its volume ends 5% smaller than in the measured structure from which it began. The calculation leaves out thermal and zero-point expansion."]}, "run_times": {"this_property": ["r²SCAN+rVV10 single point with electric field gradients (44 atoms, 112 k-points): 37 s on 16 vCPUs (AMD EPYC).", "r²SCAN+rVV10 single point (44 atoms, 112 k-points): 49 s on 16 vCPUs (AMD EPYC).", "Together these used 23 vCPU-minutes."]}}